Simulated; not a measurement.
{"film": "amorphous In–Zn oxide (In:Zn = 5:1)", "defect": "one H in an oxygen vacancy", "method": "Plane-wave PAW DFT in VASP 6.6.1, with the potentials In_d, Ga_d_GW, Zn, O and H, at 450 eV, in a periodic amorphous cell of about 72 metal atoms, made self-consistent at the one k-point (¼, ¼, ¼). Each run begins with a rough one in PBEsol, which in a charged cell gives a BRMIX warning, as it starts from neutral atoms. Every run is a single point at a structure that r²SCAN relaxed in our DFT code, in a cell that a learned potential had quenched. A defect's structure is a minimum from a search about one site. It needn't be the lowest there, nor its charge the stable one. The cell has one defect for about 100 O, and a uniform background cancels any charge. Its O are matched to the perfect film's by the least movement, which also names any vacant site, and a distance from the defect is from the nearest of that site and its H. r²SCAN and LAK are meta-GGAs, and HSE06 is a screened hybrid. A shift is a core electron's binding energy, as XPS sees it, less its element's mean in the perfect cell. An initial-state shift has no hole, and is that of the depth of r²SCAN's 1s level, for the metals too. A shift with the hole comes from the cost in total energy of taking an electron from one atom's O 1s, In 3d, Ga 2p or Zn 2p shell and out of the cell, while the valence electrons relax, without spin, and the atoms and the other core electrons are held. That cost less the 1s level's depth is set against its mean over eight O, or two atoms of that metal, drawn at random from the perfect cell, and the difference is added to the initial-state shift. A defect's cell is aligned with the perfect one on the levels of the half of the atoms that lie furthest from the defect. The atoms described are any hydroxyl's O, the nearest metal to any H on metal and, where electrons are trapped, the nearby metal or pair of metals whose spheres gain most s electrons in r²SCAN. Beside an H, those must also match the metals that hold the electrons in our DFT code. If that leaves no O or no metal, the most changed one is added, which is that within 4 Å whose 1s level the defect moves most, up or down. In, Ga and Zn count as bonded to O within 2.65, 2.35 and 2.5 Å, and to H within 2.45, 2.2 and 2.25, and H to O within 1.3.", "film's_making": "The film is modelled by 7 cubic, periodic and stoichiometric cells of 174 atoms, with no surface and no hydrogen of their own. A learned potential cooled each from a melt, at 30 K/ps from 1,900 to 700 K, at no pressure. Most compositions were cooled more slowly, but those like this one then tend to crystallise. 1 more of this film's cells was dropped for beginning to crystallise. r²SCAN relaxed the cells to zero pressure, though a cube keeps a shear stress of about 1 GPa, and aged them: it put a vacancy (neutral, and +2) or a proton at each O, or a hydride beside each metal atom, relaxed, undid that and relaxed again, and kept any form that was over 0.04 eV lower with no O–O or metal–metal bond. A wider search can still find lower ones. A sputtered or ALD film isn't made so, and its structure may differ.", "known_errors": "An initial-state shift can have the wrong sign beside a defect: in our first 450 or so defects, r²SCAN's hole added 0.4 to 1.0 eV at a hydroxyl, and took 0.3 to 1.0 eV from a metal with trapped electrons, 0.2 ± 0.1 from a hydride's metal and 0.1 ± 0.2 from an O beside a vacancy. Beside a charged defect that was alone, with no free carriers, the shifts would be roughly 0.2 eV higher for each positive charge and lower for each negative one, which can be 100% of them, and that isn't added. The few drawn atoms leave the zero of the shifts with a hole unsure by about 0.04 eV, or 8% of a shift of 0.5 eV. In five defects' cells, a cutoff of 600 eV or four k-points moved r²SCAN's shifts by at most 0.01 eV, or 2% of their mean size. Between gases, such shifts were within about 5% of those of PySCF with all electrons, though each metal had only two or three gases. No larger cell was tried, and no second code has repeated a film.", "lab_check": "Against hydroxyls' measured O 1s shifts in eight crystalline hydroxides and oxyhydroxides, r²SCAN's were 14% (0.16 eV) off on average, mostly too small, which passes our bar of 25%. LAK's and HSE06's were 12% off. In amorphous InGaZnO₄, ZnGa₂O₄ and ZnAl₂O₄, seven separations of O 1s from a metal's line, less the same in that metal's own oxide, were 92% (0.23 eV) off in r²SCAN, which misses that bar, though the sources themselves scatter by 0.1 to 0.3 eV. The shifts of metal–metal bonds in GaSe and InSe had the right sign and were 33% too small, but are too few for a test. No shift at a vacancy or a hydride was checked.", "series": "XPS shifts: single H atoms in oxygen vacancies in amorphous In–Zn oxide (In:Zn = 5:1)", "cell": {"name": "cell 2, site 88", "atoms_with_no_defect": "In60 Zn12 O102", "side_Å": 13.31, "film's_density_g/cm³": 6.63}, "charge": "+1", "hydrogen_is": "H on metal", "metals_about_the_vacant_site_in_the_perfect_film": "InZn2", "atoms_within_4_Å_of_the_defect_or_described_below,_by_their_numbers_in_this_cell,_xyz_in_Å": "the vacant site: -0.08 -0.46 -0.26; H 173: 0.00 0.00 0.00; Zn 64: -0.73 1.53 -0.23; In 48: 1.46 -0.79 0.67; Zn 66: -1.70 -0.71 -2.37; O 76: -1.57 -2.44 -1.50; O 75: -2.42 1.22 0.70; O 82: 2.63 -1.34 -0.90; O 129: 0.81 -2.19 2.00; O 128: -0.31 2.42 -1.89; O 95: 0.16 -0.80 -3.34; O 79: -0.05 2.99 0.86; O 133: -2.09 -2.38 1.49; O 101: 2.99 0.00 1.73; O 123: -2.85 0.83 -2.12; In 22: 2.31 -0.97 -2.87; In 16: -0.81 -1.62 3.10; In 18: -1.55 -3.88 0.05; In 55: -3.46 -0.82 1.34; O 161: -2.16 -0.03 3.07", "atoms": [{"line": "O 1s of atom 82", "is": "the most changed O within 4 Å", "neighbours_(and_how_many_O_each_metal_has)": "In at 2.03 Å (5 O), In at 2.03 Å (3 O), In at 2.12 Å (5 O)", "from_the_defect_Å": 2.92, "in_the_perfect_film": "In at 1.99 Å (5 O), In at 2.07 Å (5 O), In at 2.11 Å (5 O)", "moved_from_there_Å": 0.28, "initial-state_shift_in_r²SCAN_eV": 0.34, "of_which_the_change_from_the_perfect_film_eV": 0.57, "shift_with_the_hole_eV": {"r²SCAN": 0.52, "LAK": 0.53, "HSE06": 0.55}}, {"line": "Zn 2p of atom 64", "is": "the nearest metal to an H on metal", "neighbours": "O at 1.93, 1.95 and 1.95 Å; H at 1.71 Å; nearest metal In at 2.92 Å", "from_the_defect_Å": 1.71, "in_the_perfect_film": "O at 1.86, 1.99, 1.99 and 2.05 Å; nearest metal Zn at 2.77 Å", "moved_from_there_Å": 0.3, "initial-state_shift_in_r²SCAN_eV": 0.76, "of_which_the_change_from_the_perfect_film_eV": 0.87, "shift_with_the_hole_eV": {"r²SCAN": 0.47, "LAK": 0.45, "HSE06": 0.48}}], "other_atoms_within_4_Å": {"columns": "the atom (and its neighbours), its distance from the defect in Å, its initial-state shift in r²SCAN, and the change in that from the perfect film, in eV", "rows": ["In 48 (3 O and 1 H, was 5 O) 1.79 0.47 0.99", "Zn 66 (4 O) 2.67 0.41 0.50", "O 76 (In2Zn) 2.77 -0.36 0.04", "O 75 (In3Zn) 2.80 0.47 0.46", "O 129 (In3) 2.98 0.11 0.23", "O 128 (InZn2) 3.09 -0.28 0.16", "O 95 (In3Zn) 3.11 0.25 -0.02", "O 79 (In2Zn, was In3Zn) 3.12 -0.21 -0.39", "O 133 (In4) 3.29 0.34 -0.03", "O 101 (InZn2) 3.45 -0.03 0.51", "O 123 (InZn3) 3.57 -0.07 0.21", "In 22 (5 O) 3.58 0.24 0.21", "In 16 (5 O) 3.59 -0.14 0.07", "In 18 (5 O) 3.73 0.23 -0.14", "In 55 (6 O) 3.76 0.44 0.06", "O 161 (In4) 3.76 -0.02 0.03"]}, "initial-state_shifts_in_r²SCAN_of_the_cell's_101_O": {"mean_change_from_the_perfect_film_of_the_11_within_4_Å_eV": 0.16, "greatest_eV": {"here": 0.66, "at_the_same_sites_in_the_perfect_film": 0.62}, "number_over_+0.8_eV": {"here": 0, "at_the_same_sites_in_the_perfect_film": 0}}, "rough_addition_to_the_shifts_beside_the_defect_if_it_were_alone,_with_no_background_or_free_carriers,_as_a_point_charge_in_the_film's_calculated_static_permittivity_eV": 0.16, "mean_seconds_for_one_hole_on_16_vCPUs,_with_the_last_two_starting_from_r²SCAN's_orbitals": {"the start in PBEsol": 240, "r²SCAN": 361, "LAK": 536, "HSE06": 2336}, "run_times": ["r²SCAN ground state, with core levels and field gradients, in VASP, 2 runs (174 atoms): 395 to 627 s each on 16 vCPUs (AMD EPYC, Intel Xeon).", "single points with a core hole in r²SCAN, then LAK, then HSE06, in VASP, 2 runs (174 atoms): 3,353 to 3,592 s each on 16 vCPUs (AMD EPYC).", "LAK ground state, with core levels and field gradients, in VASP (174 atoms): 781 s on 16 vCPUs (Intel Xeon).", "HSE06 ground state, with core levels and field gradients, in VASP (174 atoms): 3,210 s on 16 vCPUs (AMD EPYC)."]}